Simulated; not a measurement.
{"formula": "Ba2Ag2CoO2Se2", "space_group": "I4/mmm", "property": "altermagnetism and spin splitting", "method": {"name": "r²SCAN", "program": "dft", "known_error": "Its classing of a given order agreed with a second analysis for all 137 antiferromagnets in our tests, so it is as sure as the calculated order and structure."}, "notes": ["In the calculated order, spins are opposed in all of the Co–Co pairs at 4.20 Å and in none at 5.94 Å. The real crystal's pattern can be another.", "The remaining notes are on the crystal's structure and ground state.", "r²SCAN can choose the wrong magnetic order, or give one to a crystal that really has none."], "caution": "The crystal's structure or ground state is in some doubt; see the notes after the results.", "values": {"is_altermagnet": false, "largest_spin_moment_within_a_sphere_μB": 2.43}, "measured": ["Measured: ordered moment 3.97 μB (for Co, 5 K, powder neutron diffraction)."], "structure": {"cell": {"a": 4.202, "c": 20.323}, "sites": [["Ag", "4d", 0, 0.5, 0.25], ["Ba", "4e", 0, 0, 0.4134], ["Co", "2a", 0, 0, 0], ["O", "4c", 0, 0.5, 0], ["Se", "4e", 0, 0, 0.1616]], "relaxed_in": "r²SCAN", "starting_structure": "a measured one from the Crystallography Open Database"}, "ground_state": {"method": "r²SCAN", "program": "dft", "energy_above_hull_meV_per_atom": 62, "magnetic_order": "antiferromagnetic"}, "notes_on_the_results": {"notes": ["It isn't an altermagnet, since a translation takes one spin's atoms to the other's, which makes the two spins' bands the same at every k-point. None of the orders that were searched is one.", "The remaining notes are on the crystal's structure and ground state.", "Without a U, the gap in r²SCAN of a compound with moments on an open d shell can be several times too narrow."]}}